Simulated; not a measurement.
{"formula": "NaLi4TaO5", "space_group": "C2/m", "property": "band gap", "method": {"name": "HSE06, without phonons or spin–orbit coupling, but for the values that name the coupling", "program": "dft"}, "notes": ["HSE06's band edges were sought on its k-mesh, at points where the ground state's bands lie at or near their edges, and where its own levels pointed to a narrower gap. So a place that symmetry doesn't fix is usually taken from those bands, and is only rough.", "The change that spin–orbit coupling makes to the gap is from HSE06 made self-consistent with it.", "Coordinates of k are in the reciprocal axes of the conventional cell."], "structure": {"cell": {"a": 9.861, "b": 3.965, "c": 6.149, "beta": 108.58}, "sites": [["Na", "2a", 0, 0, 0], ["Li", "4i", 0.2855, 0, 0.1661], ["Li", "4i", 0.3038, 0, 0.6296], ["Ta", "2c", 0, 0, 0.5], ["O", "2d", 0, 0.5, 0.5], ["O", "4i", 0.1489, 0, 0.345], ["O", "4i", 0.1586, 0, 0.8026]], "relaxed_in": "r²SCAN", "starting_structure": "a calculated one, made by putting other elements into a structure from the Materials Project or the Crystallography Open Database and relaxing it with the learned potential PET-OMat"}, "values": {"band_gap_eV": 5.35, "gap_type": "indirect", "valence_top_at": "near k = (0.02, 0.43, 0.49)", "conduction_bottom_at": "Γ", "least_direct_gap_eV": 5.44, "least_direct_gap_at": "Γ", "band_gap_with_spin_orbit_eV": 5.29, "least_direct_gap_with_spin_orbit_eV": 5.34}, "ground_state": {"method": "r²SCAN", "program": "dft", "energy_above_hull_meV_per_atom": 33, "band_gap_eV": 4.29, "band_gap_with_spin_orbit_eV": 4.22, "magnetic_order": "none"}, "notes_on_the_results": {"on_the_method": {"known_error": "In our tests on 35 oxides of early transition metals to which it gave over 4 eV, HSE06's gap was always wider than the measured one, mostly an edge of absorption, by 1.0 eV on average."}}, "run_times": {"this_property": ["HSE06 single point with band energies, 2 runs (11 atoms): 9 s (36 k-points, bands at 2 k-points) and 12 s (50 k-points, bands at 6 k-points) on 16 vCPUs (Intel Xeon).", "HSE06+SOC single point with band energies (11 atoms, 36 k-points, bands at 2 k-points): 49 s on 16 vCPUs (Intel Xeon).", "Together these used 19 vCPU-minutes."]}}